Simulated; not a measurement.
{"formula": "TbTaO4", "space_group": "C2/c", "property": "point defect", "of": {"defect": "Zr on Tb's site"}, "method": {"name": "HSE06 supercell at one k-point, with the atoms held where r²SCAN left them after a search in PBEsol, and corrected for its size, with a higher spin's energy counted from its closed shell's by a second code", "program": "VASP 6.6.1, with our DFT code for the band gap and the permittivities, our DFT code for the energy of a higher spin against its closed shell, and pydefect 0.10.1 for the correction", "known_error": "Twenty donors' levels were 0.13 eV from measured ones on average, but the eight deeper than 0.1 eV were 0.3 off and the worst 1.2. None of those checks against measurement had a state whose energy was counted from its closed shell's by a second code, as one is here."}, "notes": ["Charges from +1 to −1 were calculated, in a supercell of 60 atoms whose images lie 9.9 Å apart. There, at one mean-value k-point, away from Γ, VASP relaxed eleven defect structures with PBEsol, and then, with r²SCAN, the best at each charge that the defect held. A relaxation stops, often at its first step in the second functional, once it is predicted to gain under 4 meV more in the first or 8 meV in the second, and that gain is counted. One that runs out of steps may have up to 50 meV left. The size correction (after Kumagai and Oba) uses a static permittivity of 13 to 30 by axis.", "Where Zr has a partly filled d or f shell, its levels are less sure, since its structures and spins come from semilocal functionals, and a hybrid too can misplace such a shell.", "The remaining notes are on the crystal's structure and ground state.", "Tb is calculated as trivalent, with its 4f electrons held in the core, so their moment and levels are left out. Its PAW file is pslibrary's, regenerated with an added f projector that was set by agreement with VASP.", "Tb's filled 4f level can really lie above the anions' bands, and narrow the gap greatly.", "The gap in r²SCAN is usually too narrow, unless a real 4f level lies inside it.", "The ground state's values with spin–orbit coupling are our DFT code's without it, plus the changes that VASP finds in r²SCAN, since our DFT code can't add it with our PAW files that hold 4f electrons in the core."], "caution": "Some of these results are doubtful; see the notes after them.", "structure": {"cell": {"a": 7.01, "b": 10.995, "c": 5.07, "beta": 130.61}, "sites": [["Tb", "4e", 0, 0.1313, 0.25], ["Ta", "4e", 0, 0.6017, 0.25], ["O", "8f", 0.1564, 0.2905, 0.6602], ["O", "8f", 0.2421, 0.4686, 0.21]], "relaxed_in": "r²SCAN", "starting_structure": "a calculated one from the Materials Project"}, "values": {"host_band_gap_eV": 5.71, "stable_charges": [1, 0, -1], "transition_levels": [{"charges": "+1/0", "above_valence_band_eV": 4.99, "below_conduction_band_eV": 0.71}, {"charges": "0/-1", "above_valence_band_eV": 5.27, "below_conduction_band_eV": 0.44}]}, "ground_state": {"method": "r²SCAN", "program": "our DFT code", "energy_above_hull_meV_per_atom": 0, "magnetic_order_without_4f_moments": "none"}, "notes_on_the_results": {"notes": ["VASP then ran HSE06 on four of the defect's structures and on the perfect cell, with the atoms held. Those are the states that were stable in r²SCAN or might become so, with any other spin that lay lowest in PBEsol but that neither of the two could hold, and the hybrid hasn't tested any other charge. The valence-band top is the perfect cell's highest level, moved by r²SCAN's step from its k-point to the true top, and the gap of 5.7 eV is HSE06's by our DFT code. These values leave out spin–orbit coupling, which narrows the ground state's gap by 0.04 eV. The 4f electrons of Tb are held in the core, so any band edge, level or trapping that they would bring is left out.", "As the Fermi level rises through the gap, the defect's charge goes from +1 to 0, then −1. (+1/0) lies 4.99 eV above the valence-band top and 0.71 eV below the conduction-band bottom. (0/−1) lies 5.27 eV above the valence-band top and 0.44 eV below the conduction-band bottom.", "Counting from the valence-band top, the study from r²SCAN's energies, in the same gap, has (+1/0) at 4.68 eV; (0/−1) unsettled at 5.51 eV. That study's energy at a charge of 0 isn't plain r²SCAN's, whose self-interaction tends to spread a carrier. The trapped electron's energy is taken from its orbital, as calculated in the same structure without that carrier. Not all of that study's levels are settled.", "At a charge of +1, it has 8 O at 2.15 to 2.39 Å, where Tb had 8 O at 2.31 to 2.46 Å. At a charge of 0, with one unpaired electron and 79% of the atoms' spin on one Zr, it has 8 O at 2.26 to 2.39 Å, where Tb had 8 O at 2.31 to 2.46 Å. At a charge of −1, with two unpaired electrons and 69% of the atoms' spin on two Ta and one Zr, it has 8 O at 2.13 to 2.50 Å, where Tb had 8 O at 2.31 to 2.46 Å.", "Where a closed shell's last filled and first empty orbitals lay close in energy and were at least partly localised, our DFT code relaxed it in r²SCAN both without spin and as a triplet. For the charge of −1, where they lay 0.58 eV apart, the triplet was then relaxed in VASP too, and there it lies no higher or lower than the closed shell. So the spin at −1 is unsure in r²SCAN. Our DFT code then ran HSE06 on both spins, each held at its own structure in r²SCAN. The higher spin's energy is VASP's for the closed shell plus our DFT code's difference, and its atoms' spins are our DFT code's, by Hirshfeld's partition. In HSE06 the triplet at −1 is 0.07 eV lower than the closed shell, and takes its place. That is too near for HSE06 to settle the spin. At the closed shell's structure instead, the triplet lies 0.47 eV higher than the closed shell. No state with opposed spins and no net moment was sought.", "With self-interaction taken out, the study in r²SCAN traps an electron 1.02 eV from the conduction-band bottom, at a charge of 0. Methods can differ by half an eV or more on such a carrier, even on one structure.", "Each charge's spin was chosen at a k-point that splits degenerate levels, and in PBEsol unless another came close there or a triplet was run as above, so a higher one may be the true one. Only the nearest neighbours are listed, so longer bonds may be left out.", "In the study in r²SCAN, the last electron at a charge of −1 is bound hardly more deeply, if at all, than one that traps itself in the perfect crystal, which gains 0.62 eV with its self-interaction avoided. So it may belong or pass to the host, and that charge may not be stable. In such a compound of Ta, HSE06's gap may be too wide as well as too narrow, and the levels' depths err with it.", "Another form of this crystal is 4 meV per atom lower, so this one may be unstable to a distortion that this supercell can't hold."]}, "run_times": {"this_property": ["Our DFT code, r²SCAN single point (12 atoms, 75 k-points): 6 s on 4 vCPUs (AMD EPYC).", "Our DFT code, HSE06 single point with band energies (12 atoms, 45 k-points, bands at 5 k-points): 50 s on 16 vCPUs (AMD EPYC).", "Our DFT code, r²SCAN single point with band energies (12 atoms, 128 k-points, bands at 4 k-points): 6 s on 4 vCPUs (AMD EPYC).", "Our DFT code, r²SCAN DFPT Γ-point phonons, permittivity and Born charges with their ground state (12 atoms, 75 k-points, 144-point k-mesh for the field's response in a reduced basis, 672-point k-mesh for the sum of the electric susceptibility): 3.7 min on 16 vCPUs (AMD EPYC).", "pydefect, finite-size charge corrections, 24 runs: 2 to 4 s each on 4 vCPUs, summing to 53 s.", "Our DFT code, r²SCAN relaxation of a supercell's atoms, to compare its spins, 2 runs (60 atoms, 1 k-point): 48 s (3 steps) and 5.2 min (spin-polarised, 8 steps) on 4 vCPUs (Intel Xeon).", "Our DFT code, HSE06 single point of a supercell, to compare its spins, 3 runs (60 atoms, 1 k-point): from 6.6 min to 13 min (spin-polarised) on 4 vCPUs (Intel Xeon), summing to 26 min.", "Its runs, timed or not, include those on the perfect crystal, and the semilocal search for the defect's structures."]}}